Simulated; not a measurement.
{"formula": "Sr3Al3Ge2SbO14", "space_group": "P321", "property": "point defect", "of": {"defect": "Si on Sb's site"}, "method": {"name": "DD-RSH-CAM supercell at one k-point, with the atoms held where r²SCAN left them after a search in PBEsol, and corrected for its size", "program": "VASP 6.6.1, with our DFT code for the band gap and the permittivities, and pydefect 0.10.1 for the correction", "known_error": "Four deep acceptors' levels were 0.4 to 1.2 eV deeper than measured."}, "notes": ["Charges from +3 to −1 were calculated, in a supercell of 69 atoms whose images lie 9.7 Å apart. There, at one mean-value k-point, away from Γ, VASP relaxed 17 defect structures with PBEsol, and then, with r²SCAN, the best at each charge that the defect held. A relaxation stops, often at its first step in the second functional, once it is predicted to gain under 4 meV more in the first or 8 meV in the second, and that gain is counted. One that runs out of steps may have up to 50 meV left. The size correction (after Kumagai and Oba) uses a static permittivity of 9.5 to 12.5 by axis.", "Each charge's spin was chosen at a k-point that splits degenerate levels, and in PBEsol unless another came close there, so a higher one may be the true one. Only the nearest neighbours are listed, so longer bonds may be left out.", "In our tests on nine oxides of Zn, Cd or main-group metals, DD-RSH-CAM's gap was always wider than the measured one, by 0.7 eV on average. So this gap may be too wide, and levels may lie nearer one edge or both than is given.", "The remaining notes are on the crystal's structure and ground state.", "The gap in r²SCAN is typically 20 to 30% too narrow, by our tests."], "caution": "Some of these results are doubtful; see the notes after them.", "values": {"host_band_gap_eV": 7.59, "stable_charges": null, "transition_levels": [{"charges": "+2/0", "above_valence_band_eV": null, "below_conduction_band_eV": null}, {"charges": "0/-1", "above_valence_band_eV": 3.21, "below_conduction_band_eV": 4.38}]}, "structure": {"cell": {"a": 8.311, "c": 5.051}, "sites": [["Sr", "3e", 0.4259, 0, 0], ["Al", "3f", 0.7512, 0, 0.5], ["Ge", "2d", "1/3", "2/3", 0.4771], ["Sb", "1a", 0, 0, 0], ["O", "2d", "1/3", "2/3", 0.8167], ["O", "6g", 0.0968, 0.2195, 0.7633], ["O", "6g", 0.1586, 0.6998, 0.334]], "relaxed_in": "r²SCAN", "starting_structure": "a calculated one from the Materials Cloud three-dimensional crystals database, as copied in the data set Massive Atomic Diversity"}, "ground_state": {"method": "r²SCAN", "program": "our DFT code", "energy_above_hull_meV_per_atom": 0, "magnetic_order": "none"}, "notes_on_the_results": {"notes": ["VASP then ran DD-RSH-CAM on five of the defect's structures and on the perfect cell, with the atoms held. Those are the states that were stable in r²SCAN or might become so, and the hybrid hasn't tested any other charge. The valence-band top is the perfect cell's highest level, moved by r²SCAN's step from its k-point to the true top, and the gap of 7.6 eV is DD-RSH-CAM's by our DFT code. These values leave out spin–orbit coupling, which hardly changes the ground state's gap. DD-RSH-CAM's share of exact exchange falls from 100% at short range to 33% at long range, which is the inverse of the crystal's electronic permittivity, and is half way between at 0.3 Å.", "The study in r²SCAN has these doubts. At a charge of +2, but for the move of the valence-band top to HSE06's, holes are bound hardly more deeply than in the perfect crystal, if at all, and may lie on the host. So that charge isn't counted. By this method a hole also traps itself in the perfect crystal, by 0.85 eV, so no more than the rest of its depth binds it to the defect. Whether a charge more positive than 0 is stable isn't known, since that turns on an energy that this method can't give. The hybrid ran only on its structures, so a level beside a charge of +2 isn't settled here either.", "As the Fermi level rises through the gap, the defect's charge seems to go from +2 to 0, then −1. (+2/0) isn't settled, and came out 1.79 eV above the valence-band top and 5.81 eV below the conduction-band bottom. It takes more than one electron at once, but there the charge +1 lies 0.04 eV higher, so near that a negative U isn't shown. (0/−1) lies 3.21 eV above the valence-band top and 4.38 eV below the conduction-band bottom.", "Counting from the valence-band top, the study from r²SCAN's energies, in HSE06's gap of 5.5 eV, has (+2/0) unsettled at 0.61 eV; (0/−1) at 2.26 eV. That puts (0/−1) 3.20 eV below HSE06's conduction-band bottom. That study's energy at a charge of 0 isn't plain r²SCAN's, whose self-interaction tends to spread a carrier. The trapped hole's energy is taken from its orbital, as calculated in the same structure without that carrier. Not all of that study's levels are settled.", "At a charge of −1, it has 6 O at 1.82 Å, where Sb had 6 O at 1.98 Å. At a charge of 0, with one unpaired electron and 69% of the atoms' spin on one O, it has 6 O at 1.76 to 1.89 Å, where Sb had 6 O at 1.98 Å. At a charge of +2, with three unpaired electrons and 78% of the atoms' spin on four O, it has 6 O at 1.77 Å, where Sb had 6 O at 1.98 Å.", "At a charge of +2, DD-RSH-CAM leaves a force of 2.7 eV/Å, net of any in the perfect cell, on an atom, so that state might gain up to some tenths of an eV by relaxing. With self-interaction taken out, the study in r²SCAN traps a hole 2.26 eV from the valence-band top, at a charge of 0. Methods can differ by half an eV or more on such a carrier, even on one structure."]}, "run_times": {"this_property": ["Our DFT code, r²SCAN DFPT permittivity and Born charges with their ground state (23 atoms, 36 k-points, further k-points of its own for the field's response): 24 s on 16 vCPUs (AMD EPYC).", "Our DFT code, RPA@r²SCAN dielectric matrix at one q-point with its ground state (23 atoms, 2 k-points, 1,261 empty bands, 150 eV screening cutoff): 29 s on 16 vCPUs (AMD EPYC).", "Our DFT code, DD-RSH-CAM single point (23 atoms, 36 k-points): 61 s on 16 vCPUs (AMD EPYC).", "Our DFT code, DD-RSH-CAM's screened stand-in single point with band energies (23 atoms, 36 k-points, bands at 2 k-points): 92 s on 16 vCPUs (AMD EPYC).", "Our DFT code, r²SCAN single point (23 atoms, 36 k-points): 21 s on 4 vCPUs (Intel Xeon Platinum 8259CL).", "Our DFT code, HSE06 single point with band energies (23 atoms, 36 k-points, bands at 2 k-points): 74 s on 16 vCPUs (AMD EPYC).", "Our DFT code, r²SCAN single point with band energies (23 atoms, 72 k-points, bands at 4 k-points): 18 s on 4 vCPUs (AMD EPYC).", "Our DFT code, r²SCAN DFPT Γ-point phonons, permittivity and Born charges with their ground state (23 atoms, 36 k-points, further k-points of its own for the field's response): 71 s on 16 vCPUs (AMD EPYC).", "pydefect, finite-size charge corrections, 29 runs: 2 to 5 s each on 4 vCPUs (AMD EPYC), summing to 83 s.", "Its runs, timed or not, include those on the perfect crystal, and the semilocal search for the defect's structures."]}}